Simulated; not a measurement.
{"formula": "Ba8GaGe2", "space_group": "C2/m", "property": "magnetic ground state among collinear orders", "method": {"name": "r²SCAN", "program": "dft", "known_error": "On metals with no moment on V to Ni or in an f shell in our tests, it told rightly whether a magnet has a net moment or is an antiferromagnet in 4 of 7, gave moments to 7 of 18 that have no magnetic order, and made weak magnets' moments several times too large. Its competing phases and elements may have used any of our builds. Put on one zero, their energies agreed within 0.13 meV per atom in nine of ten, but about one magnetic run in fifty ended in another state."}, "notes": ["The moments are spins alone, and a site's is that within a sphere whose radius is about 0.4 of its atom's shortest bond.", "A label such as Ba1 counts that element's sites, in the structure's order."], "caution": "Some of these results are doubtful; see the notes after them.", "values": {"magnetic_order": "antiferromagnetic", "kind_of_order_is_decided_in_this_method": true, "net_moment_μB_per_formula_unit": 0.0, "site_moments_μB": {"Ba1": [0.18, -0.18], "Ba3": [0.04, -0.04], "Ba4": [0.08, -0.08], "Ga": [0.28, -0.28]}, "list_of_orders": [{"order": "the ground state's order (spins opposed in all of the Ba1–Ga pairs at 3.58 Å, none of the Ba1–Ba1 pairs at 7.17 Å and all at 7.21 Å)", "energy_meV_per_magnetic_atom": -7.2}, {"order": "spins opposed in all of the Ba1–Ga pairs at 3.58 Å, none of the Ba1–Ba1 pairs at 7.17 Å and none at 7.21 Å", "energy_meV_per_magnetic_atom": 0}, {"order": "parallel spins (0.1 μB on Ba)", "energy_meV_per_magnetic_atom": 4.1}]}, "structure": {"cell": {"a": 21.204, "b": 5.736, "c": 7.958, "beta": 102.42}, "sites": [["Ba", "4i", 0.0916, 0, 0.4346], ["Ba", "4i", 0.1657, 0, 0.9545], ["Ba", "4i", 0.291, 0, 0.6766], ["Ba", "4i", 0.46, 0, 0.1948], ["Ga", "2a", 0, 0, 0], ["Ge", "4i", 0.3033, 0, 0.2732]], "relaxed_in": "r²SCAN", "starting_structure": "a calculated one from the Alexandria database"}, "ground_state": {"method": "r²SCAN", "program": "dft", "energy_above_hull_meV_per_atom": 50}, "notes_on_the_results": {"notes": ["By their coarse meshes of k-points, the list's energies can be several meV off.", "Spins are opposed in all of the Ba1–Ga pairs at 3.58 Å and in none of the Ba1–Ba1 pairs at 4.23 Å. The spins form alternating (101) layers, 3.4 Å apart. DFT often gives a metal weak moments that the real one lacks, so this one's may not be real.", "This is the lowest state found from 14 collinear starts. The list's distances and energies, per magnetic atom, are from rougher runs with fewer k-points, on the structure relaxed from parallel spins. With the two compared states relaxed and with the full k-points, this state lies 7.5 meV per magnetic atom below the state that parallel spins led to. Some spins of a parallel start turned over by themselves, so there is no relaxed parallel state to compare with. The list leaves out further states, from +22 up. The atoms that count as magnetic here are 1/4 of the Ba and all of the Ga."]}}